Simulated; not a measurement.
{"material": "AlN with La on 8.33% of the cation sites, as a (0001) film at +1% biaxial strain", "series": ["AlN with 4 X on cation sites, in a cell of 48 formula units, as a film at +1% strain: the element X changes", "AlN with 4 La on cation sites, in a cell of 48 formula units, as a film: the strain changes", "Wurtzites with 4 La on cation sites, in a cell of 48 formula units, as a film at +1% strain: the host changes", "AlN with n La on cation sites, in a cell of 48 formula units, as a film at +1% strain: the number n changes"], "method": "Plane-wave PAW DFT in our DFT code, with static nuclei, in a neutral periodic cell of 48 formula units, Al44La4N48. Structures were searched with the learned potential PET-MAD, which also proposed the steps, and relaxed on r²SCAN+rVV10's forces at the k-point (¼, ¼, ¼). Values in r²SCAN, PBEsol and LDA are each relaxed again in that functional, on its own lattice, and HSE06's are single points on the r²SCAN+rVV10 structures. Energies, gaps and charges are taken on four k-points that include Γ, after a search for lower electronic states, which also tries spin in the main method, and in the others if the gap is narrow. A gap is between the last filled and the first empty level there, a defect's included. The smooth cutoff is centred at 570 eV, or 510 eV in HSE06. The film is a bulk cell with no surfaces, whose plane is held at this strain from the same composition's stress-free wurtzite phase (positive is tensile). Its height is free. The cations are in one fixed quasi-random arrangement. Coordinations are Hoppe's effective ones, with their weighted bond lengths. The dopants' and vacancies' sites aren't searched again in the reversed state, so it can differ in energy. Uniform reversal is a climbing elastic band on which the columns of atoms along c are held in step. The atoms are otherwise free. A barrier is its top over the starting state. That top wasn't tested for a second unstable direction, so a lower way may lie beside it. The polarisation is half the charge that a reversal moves along c, by Berry phases. Those phases, and the images' and the reversed state's energies, are at (¼, ¼, ¼). The steepest slope is the field along c at which the band's own path would run downhill throughout. Nothing is relaxed in a field, so it only estimates the intrinsic coercive field. Real films switch by nuclei and moving walls, at lower fields. The free path holds no atoms, and its barrier depends on the cell's size. It was searched with PET-MAD, on which its way between the saddles rests. The other methods have only the saddle that is highest in the main one.", "known_errors": ["The checks against measurements give mean differences, for r²SCAN+rVV10 unless another method is named. Our marks were set beforehand. A value's is in brackets, and changes between compositions or stresses have to be within 50% of their size, with 80% going the right way.", "The polarisation, against the remanent one of AlScN, AlBN, AlYN, AlGdN, GaScN and ZnMgO films: 7% off on 15 values (mark 10%); the changes are 37% off; 6 of 6 go the right way. This met our marks.", "The steepest slope of a uniform reversal's energy against its polarisation, in stress-free cells, against alloy films' coercive fields: 4.0 times as large on 9 values (mark 50%). This missed our marks. In clamped AlScN it's 6 times. Films switch by nuclei and moving walls.", "That slope's relative changes, against those of coercive fields: the changes are 39% off; 12 of 14 go the right way. This met our marks.", "Barriers have no measured values. Other dopants weren't checked, nor the effects of vacancies.", "VASP's r²SCAN+rVV10 differs by 1% on 6 barriers (of 228 meV per formula unit on average).", "In undoped crystals, on 24 barriers (of 409 meV per formula unit on average), the differences from the RPA are 3% for r²SCAN+rVV10, 4% for r²SCAN, 8% for PBEsol, 4% for LDA and 2% for HSE06.", "The free path is searched twice, the second time harder, and the lower sound one is kept. ", "Our DFT code warns that the Berry phases' mesh is coarse, but 2×2×4 k-points changed 7 polarisations by 0.2% at most.", "Another quasi-random arrangement of the dopants changed 12 uniform barriers by 4% on average, and 19 meV per formula unit at most."], "starting_state": {"r²SCAN+rVV10": {"a_A": 3.211, "c_A": 5.042, "c_over_a": 1.57, "mean_u": 0.3857, "least_and_most_buckling_of_a_column_A": [0.34, 0.66], "volume_per_cation_site_A3": 22.51, "by_element": {"Al": {"coordination": 4.0, "bond_A": 1.913, "bader_charge_e": 2.49}, "La": {"coordination": 4.1, "bond_A": 2.327, "bader_charge_e": 1.82}, "N": {"coordination": 3.7, "bond_A": 1.917, "bader_charge_e": -2.43}}, "mean_stress_in_the_plane_GPa": 3.9}, "gap_eV": {"r²SCAN+rVV10": 3.37, "HSE06": 4.2}}, "uniform_reversal": {"by the layered hexagonal structure": {"motion": "Each buckled layer flattens, and buckles the other way.", "barrier_meV_per_formula_unit": {"r²SCAN+rVV10": 383.8, "r²SCAN": 385.3, "PBEsol": 344.4, "LDA": 354.3, "HSE06": 378.1}, "polarisation_uC_per_cm2": {"r²SCAN+rVV10": 122.6, "r²SCAN": 122.4, "PBEsol": 121.2, "LDA": 123.1}, "steepest_slope_as_a_field_there_and_back_MV_per_cm": {"r²SCAN+rVV10": [32.4, 31.9], "r²SCAN": [32.6, 32.1], "PBEsol": [29.2, 28.8], "LDA": [30.3, 29.9]}, "reversed_state's_energy_meV_per_formula_unit": {"r²SCAN+rVV10": 1.1, "r²SCAN": 1.1, "PBEsol": 0.9, "LDA": 1.0}, "r²SCAN+rVV10": {"anions'_mean_travel_against_the_cations_A": 1.151, "effective_charge_of_an_anion_over_that_travel_e": -2.99, "images": {"charge_switched_uC_per_cm2": [0.0, 6.4, 18.2, 37.6, 63.3, 92.2, 122.3, 152.6, 181.8, 207.8, 227.2, 239.0, 245.1], "energy_meV_per_formula_unit": [0.0, 14.8, 62.3, 147.7, 258.2, 349.7, 383.9, 349.1, 257.2, 146.7, 62.8, 15.8, 1.1], "largest_force_left_eV_per_A": 0.07}}, "top": {"r²SCAN+rVV10": {"a_A": 3.211, "c_A": 4.644, "c_over_a": 1.446, "mean_u": 0.4996, "least_and_most_buckling_of_a_column_A": [-0.01, 0.01], "volume_per_cation_site_A3": 20.74, "by_element": {"Al": {"coordination": 3.6, "bond_A": 1.851, "bader_charge_e": 2.51}, "La": {"coordination": 4.2, "bond_A": 2.274, "bader_charge_e": 1.77}, "N": {"coordination": 3.3, "bond_A": 1.85, "bader_charge_e": -2.45}}, "mean_stress_in_the_plane_GPa": -19.8}, "gap_eV": {"r²SCAN+rVV10": 2.88, "HSE06": 3.58}}}}, "lowest_free_path_found": {"search": "PET-MAD relaxed 10 paths, towards 1 reversed state. The one that was kept, by its r²SCAN+rVV10 top, began as the route by the layered hexagonal structure, taken by single columns. It has 21 high summits in PET-MAD, of which r²SCAN+rVV10 refined 1.", "barrier_meV_per_formula_unit": {"r²SCAN+rVV10": 58.0, "r²SCAN": 53.2, "PBEsol": 58.8, "LDA": 61.9, "HSE06": 53.4}, "r²SCAN+rVV10": {"barrier_eV_per_cell": 2.78, "barrier_over_the_lowest_uniform_one": 0.15, "columns_at_the_top": {"under a fifth of the way": 10, "on their way": 1, "over four fifths of the way": 13}}, "top": {"r²SCAN+rVV10": {"a_A": 3.211, "c_A": 5.146, "c_over_a": 1.602, "mean_u": 0.5158, "least_and_most_buckling_of_a_column_A": [-0.7, 0.71], "volume_per_cation_site_A3": 22.98, "by_element": {"Al": {"coordination": 3.9, "bond_A": 1.906, "bader_charge_e": 2.49}, "La": {"coordination": 4.1, "bond_A": 2.346, "bader_charge_e": 1.85}, "N": {"coordination": 3.7, "bond_A": 1.908, "bader_charge_e": -2.44}}, "mean_stress_in_the_plane_GPa": 3.3}, "gap_eV": {"r²SCAN+rVV10": 3.0, "HSE06": 3.82}}}, "changes": {"from": "AlN with La on 8.33% of the cation sites, as a (0001) film at 0% biaxial strain", "the barrier to uniform reversal by the layered hexagonal structure, in meV per formula unit": {"r²SCAN+rVV10": -62.2, "r²SCAN": -59.0, "PBEsol": -64.1, "LDA": -67.0, "HSE06": -61.6, "methods_agree_on_the_sign": "yes"}, "the barrier on the lowest free path found, in meV per formula unit": {"r²SCAN+rVV10": -0.6, "r²SCAN": 0.1, "PBEsol": -1.2, "LDA": -1.0, "HSE06": -0.4, "methods_agree_on_the_sign": "too close to tell"}, "the polarisation that reverses by the layered hexagonal structure, in μC/cm²": {"r²SCAN+rVV10": -4.6, "r²SCAN": -4.6, "PBEsol": -4.9, "LDA": -5.1, "methods_agree_on_the_sign": "yes"}}, "r²SCAN+rVV10_structure_at_the_top_by_the_layered_hexagonal_structure": {"cell_A": [[9.634, 0.0, 0.0], [0.0, 11.124, 0.0], [0.0, 0.0, 9.288]], "fractional_positions": {"Al": "0.9982 0.0026 0.9736; 0.1624 0.2514 0.9732; 0.0042 0.1682 0.2130; 0.1614 0.4193 0.1957; 0.9913 0.0025 0.4707; 0.1591 0.2543 0.4691; 0.0008 0.1684 0.7294; 0.1557 0.4166 0.7459; 0.9956 0.5012 0.9664; 0.1588 0.7510 0.9711; 0.0033 0.6654 0.2145; 0.1607 0.9141 0.2035; 0.9884 0.5001 0.4786; 0.1553 0.7523 0.4753; 0.0010 0.6631 0.7330; 0.1581 0.9169 0.7410; 0.3291 0.9981 0.9732; 0.5051 0.2441 0.9923; 0.3272 0.1705 0.1926; 0.5049 0.4104 0.2047; 0.5129 0.2456 0.4366; 0.3284 0.1607 0.7525; 0.3308 0.5022 0.9735; 0.4999 0.7528 0.9518; 0.3255 0.6732 0.1951; 0.4970 0.9246 0.1988; 0.5037 0.7542 0.5029; 0.3228 0.6772 0.7495; 0.5035 0.9219 0.7461; 0.6726 0.9979 0.9703; 0.8353 0.2460 0.9754; 0.6747 0.1603 0.2089; 0.8402 0.4090 0.2020; 0.6790 0.9988 0.4740; 0.8358 0.2485 0.4645; 0.6746 0.1557 0.7295; 0.8378 0.4108 0.7394; 0.6702 0.4963 0.9675; 0.8354 0.7516 0.9544; 0.8410 0.9219 0.2152; 0.6835 0.4968 0.4697; 0.8389 0.7530 0.4985; 0.6711 0.6674 0.7306; 0.8398 0.9185 0.7319", "La": "0.3340 0.0051 0.4726; 0.4941 0.4010 0.7063; 0.3312 0.5032 0.4707; 0.6632 0.6738 0.2290", "N": "0.0016 0.0065 0.2112; 0.1648 0.2539 0.2034; 0.0017 0.1647 0.4736; 0.1348 0.4096 0.4669; 0.0006 0.0048 0.7330; 0.1680 0.2515 0.7381; 0.9996 0.1669 0.9686; 0.1617 0.4176 0.9762; 0.9965 0.5021 0.2095; 0.1620 0.7484 0.2063; 0.9985 0.6615 0.4843; 0.1353 0.9081 0.4668; 0.9955 0.4983 0.7351; 0.1578 0.7555 0.7397; 0.9957 0.6652 0.9631; 0.1614 0.9169 0.9785; 0.3280 0.0051 0.1999; 0.5016 0.2398 0.2039; 0.3354 0.2112 0.4701; 0.5378 0.4053 0.4321; 0.3261 0.9945 0.7460; 0.5023 0.2071 0.7221; 0.3315 0.1680 0.9740; 0.4968 0.4111 0.9788; 0.3337 0.5036 0.1963; 0.4672 0.7700 0.2166; 0.3303 0.7033 0.4799; 0.5326 0.9083 0.4795; 0.3022 0.5161 0.7458; 0.4985 0.7518 0.7373; 0.3311 0.6724 0.9666; 0.5013 0.9204 0.9646; 0.6698 0.9943 0.2067; 0.8390 0.2456 0.2188; 0.6734 0.1602 0.4568; 0.8359 0.4113 0.4735; 0.6744 0.9945 0.7377; 0.8318 0.2464 0.7209; 0.6722 0.1638 0.9811; 0.8382 0.4088 0.9674; 0.6742 0.4762 0.1896; 0.8635 0.7657 0.2280; 0.6681 0.6613 0.5013; 0.8359 0.9165 0.4803; 0.6876 0.5057 0.7452; 0.8380 0.7531 0.7239; 0.6677 0.6700 0.9577; 0.8374 0.9152 0.9669"}}, "run_times": ["one route's r²SCAN+rVV10 relaxations and elastic bands in our DFT code, with starts and steps from PET-MAD (96 atoms): 979 s on 8 vCPUs (AMD EPYC).", "a search for paths with PET-MAD, and its r²SCAN+rVV10 saddles in our DFT code, 2 runs (96 atoms): 2,338 to 4,865 s each on 16 vCPUs (AMD EPYC).", "r²SCAN+rVV10 single points in our DFT code, with a search for lower electronic states and Bader charges (96 atoms): 414 s on 8 vCPUs (Intel Xeon).", "the phases, bands and saddle relaxed again in r²SCAN, in our DFT code, with steps from PET-MAD (96 atoms): 523 s on 8 vCPUs (Intel Xeon).", "r²SCAN single points in our DFT code, with a search for lower electronic states (96 atoms): 110 s on 8 vCPUs (Intel Xeon).", "the phases, bands and saddle relaxed again in PBEsol, in our DFT code, with steps from PET-MAD (96 atoms): 462 s on 8 vCPUs (Intel Xeon).", "PBEsol single points in our DFT code, with a search for lower electronic states (96 atoms): 57 s on 8 vCPUs (Intel Xeon).", "the phases, bands and saddle relaxed again in LDA, in our DFT code, with steps from PET-MAD (96 atoms): 380 s on 8 vCPUs (Intel Xeon).", "LDA single points in our DFT code, with a search for lower electronic states (96 atoms): 58 s on 8 vCPUs (Intel Xeon).", "HSE06 single points in our DFT code, with a search for lower electronic states (96 atoms): 537 s on 16 vCPUs (Intel Xeon 6975P-C).", "r²SCAN+rVV10 single points in our DFT code, with a search for lower electronic states and Berry phases (96 atoms): 165 s on 8 vCPUs (Intel Xeon).", "r²SCAN single points in our DFT code, with a search for lower electronic states and Berry phases (96 atoms): 148 s on 8 vCPUs (Intel Xeon).", "PBEsol single points in our DFT code, with a search for lower electronic states and Berry phases (96 atoms): 242 s on 8 vCPUs (Intel Xeon).", "LDA single points in our DFT code, with a search for lower electronic states and Berry phases (96 atoms): 118 s on 8 vCPUs (Intel Xeon)."]}